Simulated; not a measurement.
{"formula": "ScGa2AlO6", "space_group": "C2/c", "property": "band gap", "method": {"name": "HSE06, without phonons or spin–orbit coupling, but for the values that name the coupling", "program": "dft"}, "notes": ["Coordinates of k are in the reciprocal axes of the conventional cell."], "values": {"band_gap_eV": 5.0, "gap_type": "indirect", "valence_top_at": "zone-boundary point k = (1, 0, 0)", "conduction_bottom_at": "Γ", "least_direct_gap_eV": 5.08, "least_direct_gap_at": "Γ", "band_gap_with_spin_orbit_eV": 5.0}, "structure": {"cell": {"a": 9.391, "b": 8.886, "c": 5.202, "beta": 98.39}, "sites": [["Sc", "4e", 0, 0.097, 0.25], ["Ga", "8f", 0.1859, 0.4072, 0.2965], ["Al", "4e", 0, 0.7262, 0.25], ["O", "8f", 0.1057, 0.2587, 0.0819], ["O", "8f", 0.1139, 0.0988, 0.6319], ["O", "8f", 0.1305, 0.4127, 0.6276]], "relaxed_in": "r²SCAN", "starting_structure": "a calculated one from the Alexandria database"}, "ground_state": {"method": "r²SCAN", "program": "dft", "energy_above_hull_meV_per_atom": 36, "band_gap_eV": 3.89, "magnetic_order": "none"}, "notes_on_the_results": {"notes": ["Spin–orbit coupling doesn't change the gap in r²SCAN on this structure, and so is taken not to change HSE06's."], "on_the_method": {"known_error": "In our tests on crystals other than halides to which it gave 4 to 6 eV, HSE06 missed 14 measured band gaps by 0.4 eV on average, nearly always too narrow, and 28 edges of absorption by as much, either way."}}, "run_times": {"this_property": ["HSE06 single point with band energies (20 atoms, 36 k-points, bands at 4 k-points): 18 s on 16 vCPUs (AMD EPYC).", "r²SCAN+SOC single point with band energies (20 atoms, 48 k-points, with a search for the band edges over many further k-points): 13 s on 16 vCPUs (AMD EPYC).", "Together these used 8.3 vCPU-minutes.", "Of these, the runs added for a study of the band edges with spin–orbit coupling (methods run: r²SCAN+SOC) used 3.5 vCPU-minutes.", "A calculation may also rest on runs that weren't added for it."]}}